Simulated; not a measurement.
{"formula": "RbAgBr6", "space_group": "P-1", "property": "refractive index and optical absorption", "method": {"name": "r²SCAN+rVV10 by independent particles, moved to HSE06's gap, without excitons, local fields, phonons or spin–orbit coupling", "program": "dft", "known_error": "In our tests on 54 crystals with direct gaps over 1.2 eV, it missed the refractive index measured below the gap by 3% on average, while Abbe numbers were about a quarter too high, and absorption near the edge was often only half the measured."}, "notes": ["Local fields, which are strong in a molecule or a molecular ion, would lower the index most along its bonds, and can halve the birefringence.", "The onsets share the error of HSE06's gap. In our tests on 80 compounds of Cu or Ag, HSE06 missed the measured gap by 0.35 eV on average, and was usually too narrow.", "Coordinates of k are in the reciprocal axes of the conventional cell.", "The remaining notes are on the crystal's structure and ground state.", "r²SCAN+rVV10 puts Cu's and Ag's filled d levels too high, so such a compound's gap is typically 1 to 2 eV too narrow, and can close."], "caution": "Some of these results are doubtful; see the notes after them.", "structure": {"cell": {"a": 5.268, "b": 8.022, "c": 8.339, "alpha": 116.91, "beta": 97.62, "gamma": 109.56}, "sites": [["Rb", "1a", 0, 0, 0], ["Ag", "1h", 0.5, 0.5, 0.5], ["Br", "2i", 0.0993, 0.5635, 0.9057], ["Br", "2i", 0.201, 0.0769, 0.4625], ["Br", "2i", 0.3287, 0.759, 0.6905]], "relaxed_in": "r²SCAN+rVV10", "starting_structure": "a calculated one from the Alexandria database"}, "values": {"refractive_index_at_long_wavelengths": 2.23, "electronic_permittivity": 4.98, "refractive_index_at_589_nm": 2.68, "refractive_index_at_589_nm_by_polarisation": {"at 53° from c": 1.76, "at 34° from b": 1.87, "at 37° from c": 3.87}, "birefringence_at_long_wavelengths": 1.291, "birefringence_at_589_nm": 2.107, "abbe_number": null, "onset_of_direct_absorption_at_1_per_μm_eV": 2.18, "onset_above_band_gap_eV": 0.1, "onset_of_direct_absorption_at_10_per_μm_eV": 2.62, "direct_absorption_at_589_nm_per_μm": 0.44, "efficiency_of_an_ideal_solar_cell_0.5_μm_thick_by_direct_absorption_percent": 18.1}, "ground_state": {"method": "r²SCAN+rVV10", "program": "dft", "energy_above_hull_meV_per_atom": 91, "magnetic_order": "none"}, "notes_on_the_results": {"notes": ["Every transition is moved up by 0.86 eV, which makes the least direct gap 2.08 eV, as in HSE06. That is also its band gap.", "The transition across r²SCAN+rVV10's least direct gap, at the zone-boundary point k = (0.5, −0.5, 0.5), is weak: its Kane energy 2|p|²/m is 0.21 eV, as a mean over polarisations. The first transition at that point whose mean Kane energy is 1 eV or more lies 0.48 eV higher.", "Some polarisation reaches 1 per μm at 2.10 eV, and at 3.13 eV all of them do, a spread of 1.02 eV. The first polarisation lies at 27° from b and the last at 32° from b, 58° apart.", "Up to 9 eV, the mean ε₂, smoothed by 0.1 eV, has peaks of 9.3 at 3.0 eV and 3.9 at 8.1 eV.", "Light of 589 nm lies above the direct gap, so the index there is the real part of a complex one, which we haven't tested and which can change fast with the wavelength. The mean index rises by 0.7809 from 656 to 486 nm, for an Abbe number of 2.2, which doesn't count, since the crystal absorbs at or near those wavelengths.", "Sunlight (AM1.5G) offers 12.8 mA/cm² above the band gap of 2.08 eV, of which a film 500 nm thick on a mirror, with no reflection at its front, absorbs 11.0. With only the radiative loss of a perfect absorber with that gap, a film's efficiency would be 18.1%.", "The remaining notes are on the crystal's structure and ground state.", "The crystal's relaxation moved far from the starting structure."]}, "run_times": {"this_property": ["HSE06 single point with band energies (8 atoms, 72 k-points, bands at 6 k-points): 22 s on 32 vCPUs (Intel Xeon).", "r²SCAN+rVV10 single point with independent-particle optics (8 atoms, 72 k-points, 36-point k-mesh for the optics, 83 bands, k·p interpolation between the k-points): 69 s on 4 vCPUs (Intel Xeon).", "r²SCAN+rVV10 single point with independent-particle optics (8 atoms, 72 k-points, 1 k-point for the optics, 14 empty bands): 54 s on 4 vCPUs (Intel Xeon).", "Together these used 20 vCPU-minutes."]}}